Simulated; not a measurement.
{"formula": "BaCaTe2", "space_group": "P6_3/mmc", "property": "band gap under pressure", "method": {"name": "r²SCAN+rVV10, from cells of slightly less and more volume with the shape and atoms relaxed, at 0 K", "program": "dft", "known_error": "In our tests of r²SCAN on nine mostly stiff crystals without moments, the gap's dE/d ln V was on average 1.0 eV from the measured one and its dE/dP 7 meV per GPa, though a soft crystal's error per GPa can be many times that."}, "notes": ["The slopes leave out spin–orbit coupling, which can change them.", "The remaining notes are on the crystal's structure and ground state.", "The gap in r²SCAN+rVV10 is typically 20 to 30% too narrow, by our tests.", "With spin–orbit coupling a gap in r²SCAN+rVV10 is usually too narrow, so it needn't be nearer the real one than the gap without."], "caution": "Some of these results are doubtful; see the notes after them.", "structure": {"cell": {"a": 4.653, "c": 15.819}, "sites": [["Ba", "2c", "1/3", "2/3", 0.25], ["Ca", "2a", 0, 0, 0], ["Te", "4f", "1/3", "2/3", 0.6113]], "relaxed_in": "r²SCAN+rVV10", "starting_structure": "a calculated one from the Alexandria database"}, "values": {"gap_slope_with_pressure_meV_per_GPa": -56.6, "gap_slope_with_log_volume_eV": 2.04, "least_direct_gap_slope_with_log_volume_eV": 0.77, "hydrostatic_bulk_modulus_GPa": 35.9}, "ground_state": {"method": "r²SCAN+rVV10", "program": "dft", "energy_above_hull_meV_per_atom": 52, "band_gap_eV": 1.62, "band_gap_with_spin_orbit_eV": 1.49, "magnetic_order": "none"}, "notes_on_the_results": {"notes": ["With 2% less and more volume (steps of 0.02 in ln V), and the shape and atoms relaxed, the pressure changes by +0.75 and −0.69 GPa, which is a bulk modulus of 35.9 GPa. Each 1% of volume changes a by 0.36% and c by 0.27%.", "The r²SCAN+rVV10 gap changes by −42 meV when squeezed and by +40 meV when stretched, so dE/d ln V is 2.04 eV and dE/dP is −56.6 meV per GPa.", "The least direct gap changes by −16 meV when squeezed and by +15 meV when stretched, so its dE/d ln V is 0.77 eV and its dE/dP is −21.5 meV per GPa.", "A slope of under 1 eV in the volume is within the method's error, so even its sign is unsure.", "The remaining notes are on the crystal's structure and ground state.", "Another structure of this formula, one from Alexandria in space group R-3m, lies 27 meV per atom below the crystal."]}, "run_times": {"this_property": ["r²SCAN+rVV10 relaxation in a fixed cell, 5 runs (8 atoms, 192 k-points): from 8 s (1 step) to 13 s (3 steps) on 16 vCPUs (Intel Xeon), summing to 50 s.", "r²SCAN+rVV10 single point with band energies, 3 runs (8 atoms, 50 k-points): from 16 s (bands at 15 k-points) to 19 s (bands at 27 k-points) on 4 vCPUs (Intel Xeon), summing to 54 s.", "Together these used 17 vCPU-minutes."]}}